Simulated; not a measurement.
{"formula": "MgTiO3", "space_group": "R-3", "property": "the elastic constants, and the bulk, shear and Young's moduli, in a hybrid", "method": {"name": "small strains in a hybrid, starting from the crystal as relaxed in r²SCAN0", "program": "dft", "run_in": "r²SCAN0", "as_run": ["The DFT code strained the relaxed crystal in r²SCAN0. Its stresses are corrected for a coarse k-mesh by runs of r²SCAN."], "in_general": "The crystal is strained slightly along each independent direction, in the hybrid that relaxed it and its own magnetic order. Each cell's atoms are relaxed on a coarse k-mesh, and r²SCAN's change of stress on a fine one corrects for that, except in a magnetic or correlated insulator, or where a strain nearly closes r²SCAN's gap. The moduli are Hill's means at 0 K. The DFT code relaxes the crystal and each strained cell's atoms, and gives the stresses. Our own scripts combine them and fit the constants."}, "notes": ["The DFT code strained the relaxed crystal in r²SCAN0. Its stresses are corrected for a coarse k-mesh by runs of r²SCAN."], "structure": {"cell": {"a": 5.021, "c": 13.786}, "sites": [["Mg", "6c", 0, 0, 0.1451], ["Ti", "6c", 0, 0, 0.3553], ["O", "18f", 0.0178, 0.3722, 0.9203]], "relaxed_in": "r²SCAN0", "starting_structure": "a measured one from the Crystallography Open Database"}, "values": {"bulk_modulus_in_GPa": 192, "shear_modulus_in_GPa": 103, "Young's_modulus_in_GPa": 262}, "notes_on_the_results": {"notes": ["Elastic constants in GPa (atoms relaxed under strains of about 1%, x along a and y in the plane of a and b): C₁₁ = 373, C₁₂ = 157, C₁₃ = 96.5, C₃₃ = 304, C₄₄ = 92.1, C₁₄ = 17.0, C₁₅ = 5.0.", "A polycrystal, by Hill's mean: bulk modulus 192 GPa, shear modulus 103 GPa, Young's modulus 262 GPa, Poisson's ratio 0.27.", "Held at the hybrid's lattice and not its own, and with its atoms relaxed, r²SCAN gives a bulk modulus of 195 GPa and a shear modulus of 99.2 GPa."]}, "run_times": {"this_calculation": ["r²SCAN relaxation in a fixed cell for the elastic constants, 5 runs (10 atoms, 6×6×6 k-mesh): from 7 s to 22 s (both of those: 5 steps) on 16 vCPUs (AMD EPYC), summing to 82 s.", "r²SCAN0 relaxation in a fixed cell for the elastic constants, 4 runs (10 atoms, 3×3×3 k-mesh): from 35 s to 49 s (both of those: 4 steps) on 16 vCPUs (AMD EPYC), summing to 2.7 min.", "r²SCAN single point for the elastic constants, 8 runs (10 atoms): from 4 s (3×3×3 k-mesh) to 22 s (6×6×6 k-mesh) on 4 vCPUs (AMD EPYC), summing to 1.7 min.", "Together these used 71 vCPU-minutes."]}}